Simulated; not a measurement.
{"formula": "Cs4CeO4", "space_group": "C2/m", "property": "spin–orbit splittings at the band edges", "method": {"name": "r²SCAN with spin–orbit coupling", "program": "dft", "known_error": "In our tests on 11 semiconductors with no atom heavier than tellurium, r²SCAN's split-off energies were typically 5% under the measured ones (in Carrier and Wei, arXiv:cond-mat/0403409), while its gaps are usually too narrow, and its spin splittings have had only one test against measurement (Sakano et al., arXiv:1205.3005)."}, "notes": ["The bands, and so the gap, were made self-consistent with spin–orbit coupling, with no atom moved.", "The crystal has an inversion, which with time reversal keeps every level twofold, so no band's spins are split.", "Coordinates of k are in the reciprocal axes of the conventional cell.", "The remaining notes are on the crystal's structure and ground state.", "The gap in r²SCAN+rVV10 is typically 20 to 30% too narrow, by our tests."], "caution": "The crystal's structure or ground state is in some doubt; see the notes after the results.", "values": {"r²SCAN_gap_without_the_coupling_eV": 2.5, "r²SCAN_gap_with_the_coupling_eV": 2.43, "valence_top_at": "zone-boundary point k = (0, 0, 0.5)", "conduction_bottom_at": "zone-boundary point k = (1, 0, −0.5)", "valence_spin_splitting_meV": 0, "valence_spin_splitting_coefficient_α_eV_Å": 0, "conduction_spin_splitting_meV": 0, "conduction_spin_splitting_coefficient_α_eV_Å": 0}, "structure": {"cell": {"a": 13.613, "b": 3.752, "c": 9.949, "beta": 121.12}, "sites": [["Cs", "4i", 0.2045, 0, 0.8049], ["Cs", "4i", 0.4012, 0, 0.6102], ["Ce", "2a", 0, 0, 0], ["O", "4i", 0.1514, 0, 0.2378], ["O", "4i", 0.4273, 0, 0.0682]], "relaxed_in": "r²SCAN+rVV10", "starting_structure": "a calculated one from the Alexandria database"}, "ground_state": {"method": "r²SCAN+rVV10", "program": "dft", "energy_above_hull_meV_per_atom": 0, "magnetic_order": "none"}, "notes_on_the_results": {"notes": ["Without the coupling, the conduction edge at the zone-boundary point k = (1, 0, −0.5) has three levels within 361 meV. With it, the second pair of levels there lies 273 meV higher than the first, and the third 422 meV higher. The closest fit to one threefold level has a split-off energy of 213 meV. That doesn't count as a value, since they may be unrelated f levels of Ce.", "Without the coupling, the valence edge isn't a threefold level that lies clear of the other bands, so it gets no split-off energy.", "The remaining notes are on the crystal's structure and ground state.", "The crystal's strongest bonds, judged by their lengths, formed layers before its relaxation, and now form a three-dimensional network."]}, "run_times": {"this_property": ["r²SCAN single point, 2 runs (9 atoms): 10 s (48 k-points) and 22 s (200 k-points) on 4 vCPUs (Intel Xeon).", "r²SCAN single point with band energies, 3 runs (9 atoms, 48 k-points): from 12 s (bands at 22 k-points) to 21 s (bands at 89 k-points) on 4 vCPUs (Intel Xeon), summing to 48 s.", "r²SCAN+SOC single point with band energies (9 atoms, 48 k-points, with a search for the band edges over many further k-points): 15 s on 16 vCPUs (Intel Xeon).", "Together these used 9.3 vCPU-minutes."]}}